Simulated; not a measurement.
{"formula": "C28H28CdCl2N8", "space_group": "P-1", "property": "electric field gradients and quadrupole couplings", "method": {"name": "r²SCAN+rVV10", "program": "dft", "known_error": "In our tests on 74 crystals, 83 quadrupole couplings of various elements lay typically 10% from the measured ones, and within 25% four times in five, though small ones can be far off."}, "notes": ["The gradients are for atoms at rest. Vzz is the tensor's principal value of largest size. A coupling is the size of eQVzz/h, for the isotope's tabulated quadrupole moment Q (Stone, IAEA, INDC(NDS)-0833, 2021). A site's number counts its element's sites in the structure's order.", "Our tests had no ²H, and no ¹⁴N in a molecule. Where water or a CH₃, NH₃ or NH₄ group turns, a measured coupling is an average, and can be far smaller.", "The remaining notes are on the crystal's structure and ground state.", "The gap in r²SCAN+rVV10 is typically 20 to 30% too narrow, by our tests."], "values": {"sites": {"Cd": {"Vzz_1e21_V_per_m2": 5.46, "asymmetry": 0.43}, "C1": {"Vzz_1e21_V_per_m2": -2.01, "asymmetry": 0.26}, "C2": {"Vzz_1e21_V_per_m2": -1.87, "asymmetry": 0.16}, "C3": {"Vzz_1e21_V_per_m2": -2.16, "asymmetry": 0.73}, "C4": {"Vzz_1e21_V_per_m2": -2.12, "asymmetry": 0.76}, "C5": {"Vzz_1e21_V_per_m2": -2.25, "asymmetry": 0.11}, "C6": {"Vzz_1e21_V_per_m2": -2.03, "asymmetry": 0.13}, "C7": {"Vzz_1e21_V_per_m2": 3.08, "asymmetry": 0.09}, "C8": {"Vzz_1e21_V_per_m2": 3.61, "asymmetry": 0.38}, "C9": {"Vzz_1e21_V_per_m2": 3.0, "asymmetry": 0.13}, "C10": {"Vzz_1e21_V_per_m2": 2.74, "asymmetry": 0.19}, "C11": {"Vzz_1e21_V_per_m2": 3.77, "asymmetry": 0.47}, "C12": {"Vzz_1e21_V_per_m2": 2.89, "asymmetry": 0.16}, "C13": {"Vzz_1e21_V_per_m2": 2.45, "asymmetry": 0.58}, "C14": {"Vzz_1e21_V_per_m2": 2.67, "asymmetry": 0.42}, "N1": {"Vzz_1e21_V_per_m2": -5.95, "asymmetry": 0.29, "isotope": "14N", "quadrupole_coupling_size_MHz": 2.94, "highest_NQR_line_MHz": 2.42}, "N2": {"Vzz_1e21_V_per_m2": -5.99, "asymmetry": 0.28, "isotope": "14N", "quadrupole_coupling_size_MHz": 2.96, "highest_NQR_line_MHz": 2.43}, "N3": {"Vzz_1e21_V_per_m2": -4.63, "asymmetry": 0.18, "isotope": "14N", "quadrupole_coupling_size_MHz": 2.29, "highest_NQR_line_MHz": 1.82}, "N4": {"Vzz_1e21_V_per_m2": -4.62, "asymmetry": 0.18, "isotope": "14N", "quadrupole_coupling_size_MHz": 2.28, "highest_NQR_line_MHz": 1.82}, "H1": {"Vzz_1e21_V_per_m2": 2.97, "asymmetry": 0.1, "isotope": "2H", "quadrupole_coupling_size_MHz": 0.205, "highest_NQR_line_MHz": 0.159}, "H2": {"Vzz_1e21_V_per_m2": 2.98, "asymmetry": 0.1, "isotope": "2H", "quadrupole_coupling_size_MHz": 0.206, "highest_NQR_line_MHz": 0.16}, "H3": {"Vzz_1e21_V_per_m2": 2.99, "asymmetry": 0.08, "isotope": "2H", "quadrupole_coupling_size_MHz": 0.206, "highest_NQR_line_MHz": 0.159}, "H4": {"Vzz_1e21_V_per_m2": 2.99, "asymmetry": 0.08, "isotope": "2H", "quadrupole_coupling_size_MHz": 0.207, "highest_NQR_line_MHz": 0.159}, "H5": {"Vzz_1e21_V_per_m2": 2.9, "asymmetry": 0.05, "isotope": "2H", "quadrupole_coupling_size_MHz": 0.2, "highest_NQR_line_MHz": 0.153}, "H6": {"Vzz_1e21_V_per_m2": 2.79, "asymmetry": 0.08, "isotope": "2H", "quadrupole_coupling_size_MHz": 0.193, "highest_NQR_line_MHz": 0.148}, "H7": {"Vzz_1e21_V_per_m2": 2.7, "asymmetry": 0.06, "isotope": "2H", "quadrupole_coupling_size_MHz": 0.186, "highest_NQR_line_MHz": 0.143}, "H8": {"Vzz_1e21_V_per_m2": 2.82, "asymmetry": 0.06, "isotope": "2H", "quadrupole_coupling_size_MHz": 0.195, "highest_NQR_line_MHz": 0.149}, "H9": {"Vzz_1e21_V_per_m2": 2.77, "asymmetry": 0.1, "isotope": "2H", "quadrupole_coupling_size_MHz": 0.191, "highest_NQR_line_MHz": 0.148}, "H10": {"Vzz_1e21_V_per_m2": 2.83, "asymmetry": 0.08, "isotope": "2H", "quadrupole_coupling_size_MHz": 0.195, "highest_NQR_line_MHz": 0.151}, "H11": {"Vzz_1e21_V_per_m2": 2.81, "asymmetry": 0.05, "isotope": "2H", "quadrupole_coupling_size_MHz": 0.194, "highest_NQR_line_MHz": 0.148}, "H12": {"Vzz_1e21_V_per_m2": 2.51, "asymmetry": 0.05, "isotope": "2H", "quadrupole_coupling_size_MHz": 0.173, "highest_NQR_line_MHz": 0.132}, "H13": {"Vzz_1e21_V_per_m2": 2.54, "asymmetry": 0.07, "isotope": "2H", "quadrupole_coupling_size_MHz": 0.176, "highest_NQR_line_MHz": 0.135}, "H14": {"Vzz_1e21_V_per_m2": 2.54, "asymmetry": 0.08, "isotope": "2H", "quadrupole_coupling_size_MHz": 0.176, "highest_NQR_line_MHz": 0.135}, "Cl": {"Vzz_1e21_V_per_m2": 5.45, "asymmetry": 0.05, "Vzz_axis": "towards a neighbouring Cd", "isotope": "35Cl", "quadrupole_coupling_size_MHz": 10.8, "highest_NQR_line_MHz": 5.38}}}, "structure": {"cell": {"a": 7.772, "b": 8.842, "c": 11.107, "alpha": 110.57, "beta": 91.05, "gamma": 108.95}, "sites": [["Cd", "1a", 0, 0, 0], ["C", "2i", 0.01, 0.2075, 0.3149], ["C", "2i", 0.0433, 0.3039, 0.8645], ["C", "2i", 0.0568, 0.6064, 0.1618], ["C", "2i", 0.0773, 0.708, 0.5937], ["C", "2i", 0.2231, 0.7877, 0.7898], ["C", "2i", 0.2338, 0.8125, 0.1052], ["C", "2i", 0.3019, 0.0668, 0.5174], ["C", "2i", 0.3591, 0.6266, 0.6073], ["C", "2i", 0.369, 0.14, 0.6499], ["C", "2i", 0.3919, 0.6319, 0.3838], ["C", "2i", 0.3928, 0.635, 0.1591], ["C", "2i", 0.3914, 0.1415, 0.4342], ["C", "2i", 0.4563, 0.7058, 0.5165], ["C", "2i", 0.4757, 0.71, 0.3002], ["N", "2i", 0.0686, 0.8248, 0.1003], ["N", "2i", 0.0818, 0.8412, 0.8068], ["N", "2i", 0.2243, 0.7048, 0.6621], ["N", "2i", 0.2324, 0.6818, 0.1413], ["H", "2i", 0.0189, 0.4938, 0.1868], ["H", "2i", 0.0519, 0.6538, 0.489], ["H", "2i", 0.1313, 0.1783, 0.3284], ["H", "2i", 0.1879, 0.3256, 0.8631], ["H", "2i", 0.1812, 0.9501, 0.4787], ["H", "2i", 0.2752, 0.5112, 0.3444], ["H", "2i", 0.2879, 0.4876, 0.5564], ["H", "2i", 0.3011, 0.0799, 0.7147], ["H", "2i", 0.3282, 0.8058, 0.8639], ["H", "2i", 0.3561, 0.8953, 0.0846], ["H", "2i", 0.3438, 0.0816, 0.3302], ["H", "2i", 0.3482, 0.4941, 0.1209], ["H", "2i", 0.4552, 0.648, 0.6897], ["H", "2i", 0.4906, 0.6837, 0.1003], ["Cl", "2i", 0.3513, 0.1978, 0.0726]], "relaxed_in": "r²SCAN+rVV10", "starting_structure": "a measured one from the Crystallography Open Database"}, "ground_state": {"method": "r²SCAN+rVV10", "program": "dft", "energy_above_hull_meV_per_atom": 188, "magnetic_order": "none"}, "notes_on_the_results": {"notes": ["By Löwdin's projections, Cl's p orbital along the axis of Vzz holds 1.87 electrons, and the two across it 1.94 each on average. These counts move charge from anions to cations, so they compare only between sites with like neighbours, and to about 0.03 electron. In our tests an imbalance of under 0.2 electron followed the gradient poorly."]}, "run_times": {"this_property": ["r²SCAN+rVV10 single point with electric field gradients (67 atoms, 60 k-points): 29 s on 16 vCPUs (AMD EPYC).", "r²SCAN+rVV10 single point (67 atoms, 60 k-points): 47 s on 16 vCPUs (AMD EPYC).", "Together these used 20 vCPU-minutes."]}}